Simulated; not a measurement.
{"what": "The passage of one H₂ molecule from the gas through graphene with no defect.", "series": ["Gases through graphene with no defect (the gas changes)", "H₂ through openings in graphene (the opening changes)", "H₂ through sheets with no defect (the sheet changes)"], "method": "Plane-wave PAW DFT in VASP 6.6.1, with Gaussian smearing of 0.05 eV, and a correction of the energy for the cell's dipole. Structures, and every value that names no other method, are from r²SCAN+rVV10 on a shifted 2×2 k-mesh, at its own lattice constant. Structures, paths and vibrations are on quicker settings (450 eV, coarser grids and softer datasets), and the values under energies are single points at 500 eV. At each minimum and top the next lower total moment was tried too. So was the next higher, if the free guest and the empty sheet have that much, if moments were opposed, or if the gap for turning a spin was under 1.2 eV. Where a low-lying state had two or more unpaired electrons on separate atoms, one start with those opposed was tried as well. The values of HSE06+D3(BJ), rev-vdW-DF2, RPBE+D3(0) are single points at those structures, from r²SCAN+rVV10's lowest spin state and any of another total within 0.4 eV, and not their own minima or saddles. D3 is added by the library dftd3, with no three-body term. Each value under energies includes the change that r²SCAN+rVV10 gave on a shifted 4×4 k-mesh. The periodic cell is neutral, with one guest, and the sheet free-standing, with no substrate or field. Spin is collinear, with no spin–orbit coupling. Energies are static, with no zero-point or thermal terms, except where they say so.", "search": "The learned potential PET-MAD-S 1.6 proposed the structures. It relaxed the gas from 36 random places and turns within the sheet, each at a fixed height and within 1.9 Å of the cell's middle, and from ten above it. From 0 of the lowest of those in which the gas and the sheet stayed whole, it pulled the gas out to both sides, which gave no whole way through. Minima were relaxed in r²SCAN+rVV10 with every atom free and the cell fixed. No way was tried on which the gas comes out in pieces or changes atoms with the sheet, and reactions weren't searched for, so a lower route or minimum may exist.", "lab_check": "This kind missed four of its five marks against measurements, in r²SCAN+rVV10, one of them only for want of two rates. The barriers out of bilayer silica's cage for Ar, Kr and Xe are 1% under, 11% over and 22% over those that we infer from release temperatures on Ru (Zhong et al., Adv. Funct. Mater. 29, 1806583), so their rise from Ar to Xe is 57% too steep. Ten wells on graphene are 19% deeper in all than values scaled from graphite's, and neon's twice as deep. Three wells' heights are within 4%. Of twelve measured limits on rates through perfect sheets, ten are met, and for two we have no rate. We found no measured barrier for a known vacancy, boundary or hole, so those are unchecked. One lab has measured a slow flow of hydrogen, from H₂, through suspended graphene that is tight to helium, with an activation energy of 1.0 ± 0.1 eV (Sun et al., arXiv:1912.09220). They put it down to H₂ that splits on ripples, and whose atoms then flip through. This cell has one guest on a flat, neutral sheet, and may not describe that process.", "known_errors": "The search can miss a lower path or minimum. Eight random cases were searched again, harder and from another seed: seven gave the same within 2 meV, and one a top 16% higher. In cells 1.8 times as large, three cases on graphene and h-BN had tops and wells within 7%. The other functionals are at the main one's lattice constant, so part of their spread is strain. In graphene and h-BN, RPBE gains about 0.8 eV for each Å by which the sheet's bonds lengthen in all, which can be most of a low barrier, and rev-vdW-DF2 a third of that. On the chalcogenides that turns the relaxations' noise into up to 0.01 eV, or all of helium's well. ", "definitions": "Energies count from the free, relaxed gas and the empty sheet, unless they say otherwise. The path runs from above the sheet to below it. A height is that of the gas's centre of mass over the sheet's middle plane, as that lies about the opening. A well is a minimum in which the gas is whole, and none of its atoms lies within 1.2 times their covalent radii's sum of one of the sheet's. A minimum that fails that test counts as bonded, but for a noble gas's. The energy that is simply called the well's is that of the lowest before the path's first hump, or where the faces are alike, of any deeper one after its last, whose mirror image would come first. One within the opening is any between the first and last humps, and can lie outside the sheet. The contacts are the shortest, and the tightest for the atoms' covalent radii, and needn't be whole shells. An element's widening is the mean move, away from the gas and within the sheet's plane, of its atom that is nearest to the gas and any up to 0.3 Å further. A tilt is the angle of the molecule's axis from the upward normal.", "empty_sheet": {"cell": "C72", "lattice_constant_A": 2.456, "faces_are_alike": true, "widest_straight_channel_radius_to_the_nuclei_A": 1.42, "buckling_A": 0.02, "cell_moment_muB": 0}, "free_gas": {"bonds_A": ["H–H 0.742"], "moment_muB": 0}, "outcome": "There is no barrier to give, as the learned potential found no way on which the gas came through whole and left the sheet's atoms in their places. DFT didn't test that.", "energies": {"well_over_the_free_gas_eV": {"r²SCAN+rVV10": -0.047, "HSE06+D3(BJ)": -0.062, "rev-vdW-DF2": -0.057, "RPBE+D3(0)": -0.064}}, "agreement": {"well_over_the_free_gas": "The 4 functionals span 0.017 eV (36% of r²SCAN+rVV10's value), and agree on the sign."}, "well": {"height_A": 3.0, "tilt_degrees": 87, "own_bonds_A": ["H–H 0.743"], "closest_contacts_A": ["H to C 3.15", "H to C 3.21", "H to C 3.21", "H to C 3.25", "H to C 3.27", "H to C 3.31"], "bader_charge_e": 0.0, "largest_move_of_a_sheet_atom_A": 0.01, "cell_moment_muB": 0}, "structures": {"about": "Cartesian positions in Å, from r²SCAN+rVV10, of the guest and then of 24 of the sheet's atoms about its way.", "cell": [[14.737, 0.0, 0.0], [-7.368, 12.762, 0.0], [0.0, 0.0, 14.0]], "empty": ["C 0.00 1.42 0.00", "C 1.23 0.71 0.01", "C -1.23 3.55 0.00", "C 0.00 2.84 0.00", "C 2.46 -2.84 0.00", "C 1.23 -0.71 0.01", "C 2.46 -1.42 0.01", "C 2.46 1.42 0.01", "C 3.68 0.71 0.01", "C 1.23 3.55 0.00", "C 2.46 2.84 0.01", "C 3.68 -0.71 0.01", "C -3.68 0.71 0.00", "C -2.46 -2.84 0.00", "C -1.23 -3.55 0.00", "C -3.68 -0.71 0.00", "C -2.46 -1.42 0.00", "C -2.46 1.42 0.00", "C -1.23 0.71 0.00", "C -2.46 2.84 -0.01", "C 0.00 -2.84 0.01", "C 1.23 -3.55 0.00", "C -1.23 -0.71 0.00", "C 0.00 -1.42 0.01"], "well": ["H -0.33 0.11 3.02", "H 0.38 -0.12 2.98", "C 0.00 1.42 0.00", "C 1.23 0.71 0.00", "C -1.23 3.55 0.00", "C 0.00 2.84 0.00", "C 2.46 -2.84 0.00", "C 1.23 -0.71 0.00", "C 2.46 -1.42 0.00", "C 2.46 1.42 0.00", "C 3.68 0.71 0.00", "C 1.23 3.55 0.00", "C 2.46 2.84 0.00", "C 3.68 -0.71 0.00", "C -3.68 0.71 0.00", "C -2.46 -2.84 0.00", "C -1.23 -3.55 0.00", "C -3.68 -0.71 0.00", "C -2.46 -1.42 0.00", "C -2.46 1.42 0.00", "C -1.23 0.71 0.00", "C -2.46 2.84 0.00", "C 0.00 -2.84 0.00", "C 1.23 -3.55 0.00", "C -1.23 -0.71 0.00", "C 0.00 -1.42 0.00"]}, "run_times": ["r²SCAN+rVV10 relaxations of the perfect sheet's unit in VASP, at eight lattice constants (2 atoms): 292 s on 8 vCPUs (AMD EPYC).", "r²SCAN+rVV10 relaxation in VASP, with any trials of other spin states, 2 runs (72 to 74 atoms): 331 to 1,214 s each on 16 vCPUs (AMD EPYC, Intel Xeon).", "r²SCAN+rVV10 relaxation in VASP, with any trials of other spin states (2 atoms): 126 s on 8 vCPUs (AMD EPYC).", "a search for resting places and paths, by the learned potential PET-MAD-S 1.6 (74 atoms): 225 s on 8 vCPUs (AMD EPYC).", "single points in VASP, with any trials of other spin states, by r²SCAN+rVV10, rev-vdW-DF2, RPBE+D3(0), 2 runs (72 to 74 atoms): 2,871 to 2,890 s each on 16 vCPUs (AMD EPYC, Intel Xeon).", "single points in VASP, with any trials of other spin states, by r²SCAN+rVV10, HSE06+D3(BJ), 2 runs (72 to 74 atoms): 1,614 to 2,359 s each on 32 vCPUs (AMD EPYC).", "the guest's vibrations by finite differences, in r²SCAN+rVV10, in VASP (2 atoms): 444 s on 8 vCPUs (Intel Xeon).", "single points in VASP, with any trials of other spin states, by r²SCAN+rVV10, rev-vdW-DF2, RPBE+D3(0) (2 atoms): 145 s on 8 vCPUs (Intel Xeon).", "single points in VASP, with any trials of other spin states, by r²SCAN+rVV10, HSE06+D3(BJ) (2 atoms): 103 s on 8 vCPUs (Intel Xeon).", "single points in VASP, with any trials of other spin states, by r²SCAN+rVV10 (2 atoms): 59 s on 8 vCPUs (Intel Xeon)."]}